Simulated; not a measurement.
{"formula": "In2AsP", "space_group": "R3m", "property": "surface energy and band edges", "of": {"face": "(0 1 -1 5)", "terminations": ["In, with As at 0.31 Å beneath it as cut", "P, with In at 0.38 Å beneath it as cut"]}, "method": {"name": "r²SCAN+rVV10 on a slab", "program": "dft"}, "notes": ["The cut breaks 5.1 In–As (2.61 to 2.63 Å) and 2.6 In–P (2.57 Å) bonds per nm², for the two new faces together.", "The slab's two sides differ, so its energy and stress are their means, and any pair of numbers is in the order of the terminations.", "The slab is bare and stoichiometric. A learned potential (PET-OMat) chose its cut."], "caution": "Some of these results are doubtful; see the notes after them.", "structure": {"cell": {"a": 4.23, "c": 20.728}, "sites": [["In", "3a", 0, 0, 0], ["In", "3a", 0, 0, 0.4955], ["As", "3a", 0, 0, 0.6224], ["P", "3a", 0, 0, 0.1231]], "relaxed_in": "r²SCAN+rVV10", "starting_structure": "a calculated one from the Alexandria database", "slab": {"atoms": 32, "thickness_A": 22.0, "surface_cell": {"a": 4.23, "b": 9.46, "gamma": 77.1}}}, "values": {"mean_surface_energy_J_per_m2": null, "ionisation_energy_eV": null, "electron_affinity_eV": null}, "ground_state": {"method": "r²SCAN+rVV10", "program": "dft", "energy_above_hull_meV_per_atom": 6, "magnetic_order": "none"}, "notes_on_the_results": {"notes": ["As cut, the slab seems to have an electric field inside, from a polar cut or from charge that passes between its sides, and it wasn't relaxed. Another termination of this face needn't have one. Such a field tilts a slab's levels, and makes its energy depend on its thickness. So its figures are unreliable, and none is given as a value.", "The remaining notes are on the crystal's structure and ground state.", "At its size, the gap in r²SCAN+rVV10 is typically 20 to 40% too narrow, by our tests, and can be under half the real one."], "on_the_method": {"known_error": "None applies, since it gives no value."}}, "run_times": {"this_property": ["The learned potential PET-OMat, first guess at the structure, which DFT may not use (4 atoms): 13 s on 4 vCPUs (AMD EPYC).", "The learned potential PET-OMat, screening and relaxations of candidate slabs, 5 runs (at most 128 atoms): from 31 s (1 face) to 3.4 min (12 faces) on 16 vCPUs (AMD EPYC), summing to 6.0 min.", "r²SCAN+rVV10 relaxation in a fixed cell, 4 runs (cell with vacuum): from 45 s (40 atoms, 16 k-points, 5 steps) to 55 s (40 atoms, 12 k-points, 5 steps) on 16 vCPUs (AMD EPYC), summing to 3.3 min.", "r²SCAN+rVV10 single point, 20 runs: from 16 s (12 atoms, 169 k-points, cell with vacuum) to 3.4 min (48 atoms, 56 k-points, cell with vacuum) on 16 vCPUs (AMD EPYC), summing to 19 min.", "r²SCAN+rVV10 single point, 11 runs: from 10 s (4 atoms, 256 k-points) to 82 s (4 atoms, 1,872 k-points) on 4 vCPUs (AMD EPYC), summing to 5.3 min.", "r²SCAN+rVV10 single point with band energies, 2 runs (40 atoms, cell with vacuum): 59 s (16 k-points, bands at 20 k-points) and 64 s (21 k-points, bands at 21 k-points) on 16 vCPUs (AMD EPYC).", "r²SCAN+rVV10 single point with band energies (4 atoms, 196 k-points, bands at 1 k-point): 6 s on 4 vCPUs (AMD EPYC).", "HSE06 single point with band energies (4 atoms, 196 k-points, bands at 2 k-points): 22 s on 16 vCPUs (AMD EPYC).", "HSE06 single point, 2 runs (28 atoms, cell with vacuum): 5.5 min (9 k-points) and 12 min (8 k-points) on 16 vCPUs (AMD EPYC).", "Together these used 13 vCPU-hours.", "These runs were for 8 cuts of its faces together."]}}